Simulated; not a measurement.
{"formula": "Rb3Ag2CaCl9", "space_group": "P-3m1", "property": "Bader charges", "method": {"name": "r²SCAN+rVV10, with Bader's analysis of the density", "program": "our DFT code", "known_error": "In our tests on over 100 crystals, our DFT code's and VASP's mean charges of an element differed by 0.01 e in the median, and by about 0.3 e at most, in perchlorates, where our DFT code's match a calculation with all the electrons."}, "notes": ["Sites are numbered by element in the order of the structure's list, and are given only where an element's atoms differ by 0.05 e or more.", "A Bader charge is not an oxidation state: in a salt it's usually smaller, and in an alloy it also counts how the atoms share the space.", "Our own script averages the atoms' charges, and gives any maximum of the density on a bond between two like atoms of a non-metal or metalloid to those atoms.", "Electrons between the atoms, as in an electride, count as an atom's unless the density has a maximum there."], "caution": "The crystal's structure or ground state is in some doubt; see the notes after the results.", "structure": {"cell": {"a": 7.267, "c": 8.953}, "sites": [["Rb", "1a", 0, 0, 0], ["Rb", "2d", "1/3", "2/3", 0.3341], ["Ag", "2d", "1/3", "2/3", 0.8439], ["Ca", "1b", 0, 0, 0.5], ["Cl", "3e", 0.5, 0, 0], ["Cl", "6i", 0.1697, 0.8303, 0.6752]], "relaxed_in": "r²SCAN+rVV10", "starting_structure": "a calculated one from the Alexandria database"}, "values": {"mean_charges_e": {"Rb": 0.89, "Ag": 0.85, "Ca": 1.56, "Cl": -0.66}, "charges_of_unlike_sites_e": {"Cl1": -0.54, "Cl2": -0.72}, "mean_basin_volumes_Å3": {"Rb": 29.2, "Ag": 15.5, "Ca": 12.3, "Cl": 30.9}}, "ground_state": {"method": "r²SCAN+rVV10", "program": "our DFT code", "energy_above_hull_meV_per_atom": 49, "magnetic_order": "none"}, "notes_on_the_results": {"notes": ["The remaining notes are on the crystal's structure and ground state.", "The ground state's Fermi level lies about 0.2 eV below a gap of about 4.1 eV, with 2 holes between them for every 15 atoms.", "By the formula's charges, there are holes on its Ag or its anions, which r²SCAN+rVV10 may spread too far. So the real crystal may have moments or a gap, as most other salts with such holes do in our calculations."]}, "run_times": {"this_property": ["Our DFT code, r²SCAN+rVV10 single point with Bader charges (15 atoms, 288 k-points): 15 s on 16 vCPUs (AMD EPYC)."]}}